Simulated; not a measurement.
{"formula": "Na6Zn(SO4)4·2H2O", "space_group": "P-1", "property": "refractive index and optical absorption", "method": {"name": "r²SCAN by independent particles, moved to HSE06's gap, without excitons, local fields, phonons or spin–orbit coupling", "program": "dft", "known_error": "In our tests on 54 crystals with direct gaps over 1.2 eV, it missed the refractive index measured below the gap by 3% on average, while Abbe numbers were about a quarter too high, and absorption near the edge was often only half the measured."}, "notes": ["The onsets share the error of HSE06's gap. In our tests on 19 crystals other than halides to which it gave over 6 eV, HSE06 missed the measured gap, mostly an edge of absorption, by 0.65 eV on average, and was usually too narrow.", "The remaining notes are on the crystal's structure and ground state.", "The gap in r²SCAN is typically 20 to 30% too narrow, by our tests."], "structure": {"cell": {"a": 6.033, "b": 6.759, "c": 10.076, "alpha": 109.38, "beta": 92.99, "gamma": 104.84}, "sites": [["Na", "2i", 0.0468, 0.4569, 0.6697], ["Na", "2i", 0.389, 0.1997, 0.4617], ["Na", "2i", 0.4424, 0.8128, 0.1044], ["Zn", "1a", 0, 0, 0], ["H", "2i", 0.0118, 0.2485, 0.8672], ["H", "2i", 0.0806, 0.3894, 0.0339], ["S", "2i", 0.123, 0.9415, 0.6746], ["S", "2i", 0.4445, 0.4058, 0.1996], ["O", "2i", 0.0152, 0.2773, 0.4236], ["O", "2i", 0.0141, 0.9017, 0.316], ["O", "2i", 0.0361, 0.734, 0.0388], ["O", "2i", 0.1744, 0.9307, 0.8189], ["O", "2i", 0.2655, 0.5211, 0.1967], ["O", "2i", 0.335, 0.1642, 0.1228], ["O", "2i", 0.348, 0.0146, 0.6279], ["O", "2i", 0.365, 0.5172, 0.8735], ["O", "2i", 0.4635, 0.5531, 0.6522]], "relaxed_in": "r²SCAN", "starting_structure": "a calculated one from the Materials Project"}, "values": {"refractive_index_at_long_wavelengths": 1.54, "electronic_permittivity": 2.37, "refractive_index_at_589_nm": 1.55, "refractive_index_at_589_nm_by_polarisation": {"at 13° from b": 1.54, "at 34° from a": 1.55, "at 42° from c": 1.56}, "birefringence_at_long_wavelengths": 0.023, "birefringence_at_589_nm": 0.024, "abbe_number": 84, "onset_of_direct_absorption_at_1_per_μm_eV": 8.06, "onset_above_band_gap_eV": 1.01, "onset_of_direct_absorption_at_10_per_μm_eV": 9.05, "direct_absorption_at_589_nm_per_μm": 0, "efficiency_of_an_ideal_solar_cell_0.5_μm_thick_by_direct_absorption_percent": 0.0}, "ground_state": {"method": "r²SCAN", "program": "dft", "energy_above_hull_meV_per_atom": 0, "magnetic_order": "none"}, "notes_on_the_results": {"notes": ["Every transition is moved up by 1.22 eV, which makes the least direct gap 7.07 eV, as in HSE06. That is also its band gap, to within 0.02 eV.", "The transition across r²SCAN's least direct gap, at Γ, is forbidden or nearly so: its Kane energy 2|p|²/m is under 0.01 eV. The first transition at that point whose mean Kane energy is 1 eV or more lies 1.72 eV higher.", "Direct absorption that is under 1 per μm, but can still matter in a thick piece, begins at the least direct gap of 7.07 eV.", "Some polarisation reaches 1 per μm at 7.95 eV, and at 8.34 eV all of them do, a spread of 0.39 eV. The first polarisation lies at 31° from b and the last at 46° from a, 90° apart.", "Up to 14 eV, the mean ε₂, smoothed, has a peak of 3.4 at 11.6 eV."]}, "run_times": {"this_property": ["HSE06 single point with band energies (33 atoms, 18 k-points, bands at 7 k-points): 59 s on 16 vCPUs (AMD EPYC).", "r²SCAN single point with independent-particle optics, 2 runs (33 atoms, 60 k-points): 20 s (1 k-point for the optics, 61 empty bands) and 7.1 min (92 empty bands) on 16 vCPUs (AMD EPYC).", "Together these used 2.2 vCPU-hours."]}}